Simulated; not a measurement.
{"formula": "ZnP2O6", "space_group": "Cc", "property": "dielectric response", "method": {"name": "r²SCAN perturbation theory, at 0 K", "program": "dft", "known_error": "In our tests against measurements, in r²SCAN, electronic permittivities of main-group and closed-shell compounds were typically 4% too high (65 crystals), and static ones under 20 were 4% off (85, mostly measured at room temperature)."}, "notes": ["The indices and the reflectance, at normal incidence, hold well below the gap and above the vibrations, and the polarisability is by Clausius and Mossotti's relation. A single permittivity is a mean over directions, and the single index and the reflectance follow from the mean electronic permittivity. The principal indices are listed lowest first, and the birefringence is their spread.", "Tensors have x along a and y in the plane of a and b, and a Born tensor is that of the atom at its site's listed position, with a row for each direction of the field. An element's sites are numbered in the structure's order.", "The listed frequencies are harmonic, at Γ and transverse, with each degenerate set given once. Stability away from Γ wasn't calculated.", "The static permittivity is for a cell that keeps its shape, so it leaves out any part from a piezoelectric strain.", "The remaining notes are on the crystal's structure and ground state.", "A real form can lie above another if it is made at high pressure or temperature. DFT can also misrank two forms, as r²SCAN puts rutile above anatase, and hcp Co above bcc.", "The gap in r²SCAN is typically 20 to 30% too narrow, by our tests."], "caution": "Some of these results are doubtful; see the notes after them.", "values": {"static_permittivity": 6.24, "electronic_permittivity": 2.48, "ionic_permittivity": 3.76, "refractive_index": 1.58, "principal_refractive_indices": [1.57, 1.576, 1.579], "birefringence": 0.008, "reflectance_below_the_gap": 0.05, "electronic_polarisability_Å3_per_formula_unit": 9.41, "static_permittivity_tensor": [[5.3, 0, 0.43], [0, 6.74, 0], [0.43, 0, 6.66]], "electronic_permittivity_tensor": [[2.49, 0, 0], [0, 2.48, 0], [0, 0, 2.47]], "born_charges_e": [{"site": "Zn1", "mean": 2.32, "tensor": [[2.44, 0.05, 0.14], [0.11, 2.4, -0.23], [0.25, -0.09, 2.12]]}, {"site": "Zn2", "mean": 2.28, "tensor": [[2.4, -0.09, -0.21], [0.13, 2.41, 0.09], [-0.07, 0.28, 2.03]]}, {"site": "P1", "mean": 3.68, "tensor": [[3.73, -0.1, 0.11], [0.27, 3.65, 0.48], [0.43, 0.14, 3.67]]}, {"site": "P2", "mean": 3.63, "tensor": [[3.46, 0.28, 0.12], [-0.36, 3.52, 0.05], [-0.43, -0.52, 3.9]]}, {"site": "P3", "mean": 3.62, "tensor": [[3.62, -0.14, -0.49], [-0.27, 3.64, 0.12], [-0.15, 0.43, 3.6]]}, {"site": "P4", "mean": 3.62, "tensor": [[3.52, 0.26, 0.53], [0.12, 3.49, 0.61], [-0.13, -0.25, 3.84]]}, {"site": "O1", "mean": -1.73, "tensor": [[-2.22, -0.08, 1.02], [-0.13, -0.92, -0.08], [1.18, -0.09, -2.05]]}, {"site": "O2", "mean": -1.75, "tensor": [[-1.92, 0.12, -1.2], [0.06, -1.1, 0.03], [-1.25, -0.02, -2.22]]}, {"site": "O3", "mean": -1.49, "tensor": [[-1.13, -0.29, 0.02], [-0.41, -2.32, 0.02], [-0.04, -0.03, -1.03]]}, {"site": "O4", "mean": -1.79, "tensor": [[-0.88, 0.01, 0.04], [-0.12, -2.46, -1.14], [0.04, -1.31, -2.02]]}, {"site": "O5", "mean": -1.5, "tensor": [[-1.08, -0.08, -0.01], [-0.02, -1.63, -0.77], [0, -0.63, -1.8]]}, {"site": "O6", "mean": -1.49, "tensor": [[-2.4, 0.27, 0.02], [0.26, -1.05, 0], [0.05, -0.07, -1.02]]}, {"site": "O7", "mean": -1.55, "tensor": [[-2.11, -0.44, 0.31], [-0.35, -1.1, -0.01], [0.47, 0.07, -1.42]]}, {"site": "O8", "mean": -1.52, "tensor": [[-1.71, 0.05, -0.82], [0.2, -1.02, 0.08], [-0.67, 0.09, -1.84]]}, {"site": "O9", "mean": -1.52, "tensor": [[-2.46, -0.29, 0.36], [-0.29, -1.08, 0], [0.15, 0.03, -1.04]]}, {"site": "O10", "mean": -1.54, "tensor": [[-1.07, -0.33, 0.01], [-0.36, -2.13, 0.31], [0.07, 0.47, -1.42]]}, {"site": "O11", "mean": -1.52, "tensor": [[-1.13, -0.35, -0.04], [-0.43, -2.37, -0.36], [-0.06, -0.16, -1.05]]}, {"site": "O12", "mean": -1.75, "tensor": [[-1.07, -0.03, 0.09], [-0.02, -1.94, -1.19], [0.14, -1.24, -2.23]]}], "infrared_active_frequencies_cm-1": [25, 31, 45, 47, 49, 62, 67, 81, 86, 94, 97, 98, 107, 113, 113, 121, 126, 141, 146, 152, 162, 168, 170, 180, 193, 203, 206, 219, 223, 226, 230, 244, 244, 252, 254, 272, 279, 302, 306, 323, 328, 355, 357, 359, 364, 370, 371, 401, 408, 413, 414, 424, 434, 437, 447, 449, 454, 458, 479, 494, 500, 512, 520, 531, 534, 537, 552, 559, 565, 583, 595, 619, 623, 695, 703, 714, 732, 741, 763, 772, 782, 901, 997, 1009, 1013, 1038, 1046, 1070, 1073, 1091, 1095, 1126, 1137, 1171, 1186, 1199, 1206, 1219, 1227, 1258, 1261, 1275, 1275, 1297, 1325], "permittivity_that_each_adds": [0.44, 0.17, 0.06, 0.01, 0.01, 0.0, 0.03, 0.08, 0.01, 0.1, 0.1, 0.18, 0.0, 0.0, 0.06, 0.02, 0.0, 0.08, 0.02, 0.05, 0.14, 0.03, 0.02, 0.19, 0.06, 0.0, 0.01, 0.11, 0.01, 0.0, 0.13, 0.09, 0.02, 0.03, 0.03, 0.03, 0.03, 0.03, 0.05, 0.0, 0.0, 0.01, 0.0, 0.02, 0.03, 0.01, 0.03, 0.01, 0.0, 0.0, 0.01, 0.06, 0.01, 0.0, 0.01, 0.0, 0.06, 0.11, 0.0, 0.15, 0.01, 0.0, 0.01, 0.0, 0.05, 0.01, 0.03, 0.01, 0.01, 0.01, 0.0, 0.02, 0.01, 0.0, 0.0, 0.0, 0.0, 0.0, 0.01, 0.0, 0.01, 0.17, 0.03, 0.0, 0.09, 0.01, 0.01, 0.06, 0.0, 0.0, 0.0, 0.01, 0.01, 0.02, 0.0, 0.0, 0.0, 0.02, 0.02, 0.02, 0.01, 0.01, 0.03, 0.03, 0.01], "other_optical_frequencies_cm-1": [], "highest_polar_longitudinal_frequency_cm-1": 1343}, "measured": ["Measured on Zn(PO3)2 (amorphous): refractive index 1.526 (at 546.1 nm).", "Measured on Zn(PO3)2 (amorphous): refractive index 1.526 (at 546.06 nm, melt-quenched glass)."], "structure": {"cell": {"a": 7.658, "b": 7.628, "c": 16.346, "beta": 92.07}, "sites": [["Zn", "4a", 0, 0.0993, 0], ["Zn", "4a", 0.0896, 0.1937, 0.2155], ["P", "4a", 0.176, 0.2105, 0.7435], ["P", "4a", 0.1893, 0.4806, 0.3554], ["P", "4a", 0.4108, 0.0176, 0.9727], ["P", "4a", 0.4153, 0.2705, 0.108], ["O", "4a", 0.0016, 0.4328, 0.3895], ["O", "4a", 0.0361, 0.3027, 0.6817], ["O", "4a", 0.1177, 0.0316, 0.7657], ["O", "4a", 0.1542, 0.3242, 0.8235], ["O", "4a", 0.2195, 0.3607, 0.2857], ["O", "4a", 0.2204, 0.0371, 0.9563], ["O", "4a", 0.2331, 0.2084, 0.1201], ["O", "4a", 0.3212, 0.4926, 0.4238], ["O", "4a", 0.3515, 0.2314, 0.7088], ["O", "4a", 0.4501, 0.4618, 0.0974], ["O", "4a", 0.478, 0.1515, 0.506], ["O", "4a", 0.4881, 0.1711, 0.0307]], "relaxed_in": "r²SCAN", "starting_structure": "a measured one from the Crystallography Open Database"}, "ground_state": {"method": "r²SCAN", "program": "dft", "energy_above_hull_meV_per_atom": 15, "magnetic_order": "none"}, "notes_on_the_results": {"notes": ["Of the 3.76 that the ions add to the mean permittivity, 0.44 comes from the vibration at 25 cm⁻¹ (kinetic energy 77% O and 17% Zn). The polar vibrations' mean frequency, weighted by what each adds and taken over inverse squares, is 61 cm⁻¹.", "The lowest optical vibration's kinetic energy is 77% O and 17% Zn, and the highest one's 57% O and 43% P.", "The lowest vibration at Γ, at 25 cm⁻¹, is too near zero to tell whether the crystal would distort.", "The remaining notes are on the crystal's structure and ground state.", "The crystal lies 15 meV per atom above another structure of this formula, a measured one (COD 1007095) in space group C2/c."]}, "run_times": {"this_property": ["r²SCAN DFPT Γ-point phonons, permittivity and Born charges with their ground state (36 atoms, 18 k-points, further k-points of its own for the field's response): 98 s on 16 vCPUs (AMD EPYC)."]}}